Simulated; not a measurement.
{"formula": "Ni0.25Co0.75Ta2O6", "space_group": "P4_2/mnm", "property": "random alloy", "of": {"alloy": "Ni1-xCoxTa2O6", "x": 0.75}, "method": {"name": "r²SCAN+U (U = 2.3 eV on Co and 2.4 eV on Ni) on a special quasirandom cell of 108 atoms, at 0 K and without the entropy of mixing; the gap is HSE06's without spin–orbit coupling, from that cell's highest filled level to its lowest empty one", "program": "The DFT code, and icet 4.0 for the arrangement", "known_error": "In our tests on 44 magnetic insulators of 3d metals, HSE06 missed the measured gap, mostly an edge of absorption, by 0.7 eV on average, and was usually too wide."}, "notes": ["The gap is that of one small arrangement, whose outermost levels may lie on a few atoms, so it can differ in a larger cell.", "In our tests two codes' mixing energies differed by up to 1.3 meV per atom, which here would be 0.06 eV in the interaction parameter.", "r²SCAN+U can choose the wrong magnetic order for an end member, or give one to a crystal that really has none.", "The cell holds only 3 Ni atoms, so it is a rough stand-in for a random alloy.", "The distances are means over each shared site's 6 nearest atoms.", "The formation energy is relative to Co's fitted energy, Ni's fitted energy, bcc Ta and O₂'s fitted energy.", "Our list of phases has no other structure of this formula, so none was compared."], "values": {"band_gap_eV": 3.93, "mixing_energy_meV_per_atom": 0.1, "interaction_parameter_eV_per_shared_site": 0.005, "formation_energy_eV_per_atom": -2.81, "net_spin_moment_μB_per_atom": null, "mean_sizes_of_spin_moments_in_atomic_spheres_μB": {"Co": 2.62, "Ni": 1.72}, "density_g_per_cm3": 8.33, "volume_Å3_per_atom": 11.44, "volume_above_vegards_law_percent": 0.0, "mean_nearest_neighbour_distances_Å": {"Ni–O": 2.09, "Co–O": 2.11}}, "structure": {"cell": {"a": 4.744, "c": 9.15}, "sites": [[{"Ni": 0.25, "Co": 0.75}, "2a", 0, 0, 0], ["Ta", "4e", 0, 0, 0.3312], ["O", "4f", 0.3109, 0.3109, 0], ["O", "8j", 0.2958, 0.2958, 0.3237]], "relaxed_in": "r²SCAN+U", "starting_structure": "one between the relaxed NiTa2O6 and CoTa2O6, both begun in the structure of NiTa2O6, which is a measured one from the Crystallography Open Database"}, "ground_state": {"method": "r²SCAN+U", "program": "dft", "energy_above_hull_meV_per_atom": 0}, "notes_on_the_results": {"notes": ["The cell's spins were started in the antiferromagnetic order that was found for CoTa2O6, with its ions' orbitals filled as in the end members. No other start was tried, so a lower state may exist, and a real alloy's spins may be disordered. The mixing energy is taken from each end member's own lowest state, which for NiTa2O6 is antiferromagnetic.", "The cell's net moment of 0.01 μB per atom doesn't count as a value, since it depends on how this one arrangement shares the atoms between the two directions of spin.", "The structure is the supercell's average, in NiTa2O6's symmetry, and the atoms lie up to 0.02 Å from its sites. A learned potential took the relaxation's first steps, and DFT finished it."]}, "run_times": {"this_property": ["r²SCAN+U single point, 20 runs: from 7 s (18 atoms, 75 k-points, light settings) to 1.9 min (18 atoms, 192 k-points, spin-polarised) on 4 vCPUs, summing to 9.1 min.", "r²SCAN+U single point, 6 runs (spin-polarised): from 9 s (36 atoms, 32 k-points, light settings) to 9.8 min (108 atoms, 45 k-points) on 16 vCPUs (AMD EPYC), summing to 12 min.", "r²SCAN+U single point (36 atoms, 96 k-points, spin-polarised): 4 s on one H100 GPU.", "r²SCAN+U relaxation (18 atoms, 75 k-points, spin-polarised, 5 steps): 24 s on 4 vCPUs (Intel Xeon Platinum 8259CL).", "r²SCAN+U relaxation, 2 runs (spin-polarised, 5 steps): 11 s (18 atoms, 75 k-points) and 5.7 min (108 atoms, 12 k-points) on 16 vCPUs (AMD EPYC).", "r²SCAN+U single point with band energies, 2 runs (36 atoms, 96 k-points, spin-polarised): 5 s (bands at 15 k-points) and 6 s (bands at 54 k-points) on one H100 GPU.", "r²SCAN+U single point with band energies, 6 runs (spin-polarised): from 29 s (36 atoms, 24 k-points, bands at 13 k-points) to 20 min (108 atoms, 45 k-points, bands at 67 k-points) on 16 vCPUs (AMD EPYC), summing to 49 min.", "r²SCAN+U+SOC single point with band energies (36 atoms, 24 k-points, bands at 13 k-points): 19 s on one H100 GPU.", "The learned potential PET-OMat, first guess at the structure, which DFT may not use (18 atoms): 8 s on 4 vCPUs (AMD EPYC).", "r²SCAN+U search for the lowest filling of the orbitals, 2 runs (spin-polarised, light settings): 33 s (36 atoms, 12 k-points) and 87 s (18 atoms, 18 k-points) on 4 vCPUs (AMD EPYC).", "The learned potential PET-OMat, relaxations of the shaken end members, with the choice of their supercell (108 atoms): 40 s on 4 vCPUs (Intel Xeon).", "icet and the learned potential PET-OMat, search for a special quasirandom structure, and its relaxation to start DFT from (108 atoms): 26 s on 4 vCPUs (Intel Xeon).", "HSE06 single point with band energies (108 atoms, 8 k-points, bands at 3 k-points, spin-polarised): 27 min on 32 vCPUs (Intel Xeon).", "Together these used 33 vCPU-hours and 34 s of an H100.", "Of these, the runs added for a random alloy's supercell (methods run: r²SCAN+U, a learned potential, HSE06) used 33 vCPU-hours and 15 s of an H100.", "A calculation may also rest on runs that weren't added for it.", "Its runs, timed or not, include those on its pure end members."]}}